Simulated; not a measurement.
{"material": "amorphous Sn₁₃Se₈₇", "nominal_atomic_percent": {"Se": 87.0, "Sn": 13.0}, "how_its_cells_were_made": "A learned potential (a NEP) cooled 6 melts of about 100 atoms (starting temperature 1200 K) at 0.7 K/ps, under 0.3 GPa, and another, PET-MAD, annealed them. VASP, in r²SCAN+rVV10 without spin, then relaxed each glass's atoms and volume at 0 K. The melts were cooled under a load, which was chosen to bring six trial glasses near their measured densities. So fast a quench leaves more disorder than a real glass has, and the composition may really crystallise or unmix.", "cell": "Number 3 of 6. One cell's values scatter about the glass's.", "atoms_in_the_cell": {"Se": 87, "Sn": 13}, "structure": {"method": "A learned potential's quench, last relaxed in r²SCAN+rVV10 by our DFT code.", "cubic_cell_side_angstrom": 14.683, "positions_angstrom": {"Se": [[9.24, 3.86, 10.07], [1.25, 10.46, 0.8], [2.32, 13.65, 2.38], [13.92, 13.93, 12.64], [2.44, 6.66, 9.75], [7.3, 2.98, 5.94], [8.27, 10.31, 10.71], [3.64, 2.98, 4.19], [13.55, 0.41, 2.07], [1.16, 12.22, 9.45], [7.19, 12.83, 8.39], [4.16, 4.97, 3.01], [5.24, 11.69, 11.63], [2.55, 1.99, 2.33], [10.45, 10.45, 9.95], [7.72, 13.43, 12.58], [1.11, 10.21, 5.15], [2.0, 1.85, 12.39], [12.32, 6.58, 6.0], [11.69, 0.61, 6.32], [0.74, 0.41, 5.99], [6.11, 1.18, 1.61], [14.47, 8.97, 3.56], [2.5, 3.64, 8.77], [5.64, 13.73, 0.77], [3.19, 14.65, 12.99], [4.25, 9.49, 11.74], [7.51, 10.77, 3.2], [13.27, 11.96, 6.55], [10.63, 0.78, 13.29], [3.44, 3.73, 12.02], [0.26, 3.84, 8.14], [6.13, 9.41, 6.42], [10.77, 8.57, 13.65], [9.76, 14.06, 11.61], [10.89, 8.15, 4.88], [4.23, 13.85, 3.72], [11.21, 13.09, 6.99], [13.56, 10.07, 12.56], [14.48, 7.05, 0.09], [5.69, 6.02, 6.37], [9.05, 11.87, 4.7], [4.97, 11.17, 5.35], [7.63, 8.05, 11.15], [11.96, 1.72, 8.38], [12.74, 13.78, 10.63], [8.41, 11.47, 13.77], [10.41, 5.59, 11.05], [2.76, 11.21, 2.39], [13.87, 4.13, 10.21], [7.81, 6.6, 7.28], [1.85, 6.35, 5.98], [13.86, 0.68, 9.25], [0.98, 5.5, 13.45], [10.04, 2.59, 3.51], [10.36, 4.1, 5.3], [6.7, 1.76, 11.91], [3.28, 11.68, 7.02], [11.21, 13.81, 0.16], [11.84, 4.53, 12.66], [6.97, 3.77, 10.72], [4.59, 0.78, 7.55], [4.29, 4.29, 14.12], [13.13, 7.73, 7.87], [5.56, 8.35, 10.11], [13.96, 10.98, 8.52], [3.97, 8.59, 3.18], [13.33, 2.3, 0.66], [8.25, 5.96, 13.99], [6.0, 9.26, 0.38], [11.31, 6.02, 2.13], [9.82, 14.13, 2.02], [5.23, 3.78, 6.96], [13.31, 8.34, 10.99], [10.26, 9.61, 7.72], [8.35, 3.99, 0.59], [2.21, 8.92, 9.17], [3.03, 1.36, 9.2], [3.83, 13.42, 10.9], [7.35, 0.71, 5.54], [8.41, 14.61, 7.55], [10.03, 9.25, 1.09], [2.07, 5.44, 1.99], [2.55, 11.29, 13.62], [13.91, 3.75, 4.43], [4.31, 7.72, 0.97], [7.11, 6.64, 3.34]], "Sn": [[0.45, 1.6, 3.72], [1.76, 7.34, 3.65], [7.93, 7.72, 1.17], [0.65, 11.84, 11.96], [12.0, 6.43, 14.38], [6.36, 2.74, 14.26], [7.87, 12.56, 1.34], [3.07, 14.08, 5.99], [8.16, 10.91, 6.92], [12.18, 3.64, 2.53], [9.03, 6.37, 4.99], [0.82, 8.47, 7.05], [0.28, 6.3, 11.11]]}}, "density": {"method": "The volume that VASP's r²SCAN+rVV10 gave after the learned potential's quench.", "known_error": "It was about 4% under the measured density in 32 chalcogenide glasses and films.", "g_per_cm3": 4.41}, "thermal_conductivity": {"method": "Calculated by the harmonic theory of Allen and Feldman, in r²SCAN+rVV10 without spin, by our plane-wave PAW DFT code. That relaxed the cell's atoms again at its volume, to 0.003 eV/Å, and found its force constants by perturbation theory, at 300 eV and Γ. They were interpolated to 4×4×4 wavevectors, with the long-ranged forces of the Born charges. A mode's diffusivity sums its couplings to the others by the heat flux, and we gave that sum's delta function a Gaussian's standard deviation of 0.32 meV, which is four spacings of the lower half of the modes. The modes have Bose–Einstein statistics, and the structure is frozen at every temperature. Anharmonicity, the long free paths of sound waves, any electrons' heat and a film's interfaces are left out.", "known_error": "It usually reads low, and it failed its check on changes. For about 35 chalcogenide glasses and films at room temperature, it gave a median of about 0.75 of the measured value, and 0.6 to 1.15 for eight in ten. Most bulk selenides read about 0.7, as did Ge₂Sb₂Te₅, the best-measured film, while one laboratory's films and two Te-rich glasses mostly read high. It followed the changes among bulk Ge–Ga–Se glasses, but among like tellurides it did worse than assuming none. Other temperatures are unchecked, and many such glasses soften or crystallise below 600 K.", "at_300_k_w_per_m_k": 0.132, "along_x_y_and_z_at_300_k_w_per_m_k": [0.142, 0.138, 0.117], "by_temperature_w_per_m_k": {"100 K": 0.122, "150 K": 0.128, "200 K": 0.131, "250 K": 0.132, "300 K": 0.132, "400 K": 0.133, "500 K": 0.134, "600 K": 0.134}}, "dielectric_response": {"method": "Perturbation theory in r²SCAN+rVV10 by our DFT code, on one shifted k-point, with the ions' part from the harmonic modes at Γ. One soft mode can dominate that part in a cell.", "known_error": "These weren't checked against measurements, and defect levels in a quenched cell's gap can inflate them. In 99 chalcogenide cells the electronic constant was a median 6% above that of a method in VASP, and the static one 9%. In this cell, the program warned that the k-points may be too few for this response.", "electronic_dielectric_constant": 7.82, "static_dielectric_constant": 10.9, "mean_born_charges_e": {"Se": -0.43, "Sn": 2.86}}, "run_times": ["r²SCAN+rVV10 relaxation, perturbation theory with a field and Allen–Feldman sums in our DFT code (100 atoms): 1,253 s on 16 vCPUs (AMD EPYC)."]}